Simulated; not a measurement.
{"formula": "CsI", "space_group": "Pm-3m", "property": "the electronic and static permittivities, Born charges and optical vibrations at Γ", "method": {"name": "the dielectric response, starting from the crystal as relaxed in LDA", "program": "our DFT code", "run_in": "LDA", "as_run": ["Our DFT code calculated the response to a field and the vibrations at Γ by perturbation theory in LDA, for the relaxed crystal. The k-mesh may be coarse for the vibrations. It wasn't refined further, since a small error in their forces would change the static permittivity by under 4%."], "by_quantity": ["birefringence: LDA, of the electrons alone, at long wavelengths; in size", "refractive index: LDA, of the electrons alone, at long wavelengths"], "in_general": "Perturbation theory gives the electronic permittivity and, except in most magnets, the Born charges. Where it can't take the ground state's functional, another stands in. Harmonic vibrations give the ions' part. Against measurements, r²SCAN's electronic permittivity was typically 5% off (HSE06's 2%), at worst 31% high or 66% low, and the top frequency 3%. Across 120 crystals, r²SCAN's static permittivity was typically 4% off below 20, and 21% above. Our DFT code gives the electrons' response and force constants. A repeat uses VASP. Our own scripts take slopes where runs give only forces or Berry phases, impose symmetry and sum rules, find the modes, and apply Gonze and Lee's formulas."}, "notes": ["Our DFT code calculated the response to a field and the vibrations at Γ by perturbation theory in LDA, for the relaxed crystal. The k-mesh may be coarse for the vibrations. It wasn't refined further, since a small error in their forces would change the static permittivity by under 4%."], "structure": {"cell": {"a": 4.402}, "sites": [["Cs", "1a", 0, 0, 0], ["I", "1b", 0.5, 0.5, 0.5]], "relaxed_in": "LDA", "starting_structure": "a measured one from the Crystallography Open Database"}, "values": {"electronic_permittivity": 3.71, "static_permittivity": 7.0, "refractive_index": 1.925, "birefringence": 0, "lowest_optical_vibration_at_Γ_in_cm⁻¹": 68, "highest_vibration_at_Γ_without_the_longitudinal_shift_in_cm⁻¹": 68, "highest_vibration_at_Γ_with_the_longitudinal_shift_in_cm⁻¹": 94}, "notes_on_the_results": {"notes": ["Electronic permittivity ε∞, with the ions held: 3.71. Well below the gap and above the vibrations, the mean gives a refractive index of 1.925.", "Born charges in e, as means over directions: Cs +1.31, I −1.31.", "Static permittivity, with the ions free and the cell held: 6.99. The ions' part comes from the vibration at 68 cm⁻¹, whose kinetic energy is 51% I and 49% Cs.", "Optical vibrations at Γ, without the longitudinal shift, in cm⁻¹: 68* (×3). Those marked * are infrared-active. With the field that a long polar wave brings, the highest frequency in any direction is 94 cm⁻¹."]}, "run_times": {"this_calculation": ["Our DFT code, LDA DFPT Γ-point phonons, permittivity and Born charges with their ground state (2 atoms, 5×5×5 k-mesh, 6×6×6 k-mesh for the field's response in a reduced basis): 9 s on 4 vCPUs (Intel Xeon)."]}}